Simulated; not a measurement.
{"formula": "Co2CrAl", "space_group": "Fm-3m", "property": "magnetic ground state among collinear orders", "method": {"name": "r²SCAN", "program": "dft", "known_error": "On metals of V to Ni other than oxides and halides in our tests, it told rightly whether a magnet has a net moment or is an antiferromagnet in 82 of 96, made strong magnets' net moments 14% too large on average, and gave moments to 13 of 22 that have no magnetic order."}, "notes": ["The moments are spins alone, and a site's is that within a sphere whose radius is about 0.4 of its atom's shortest bond.", "The polarisation is averaged over about 0.1 eV.", "r²SCAN puts the magnetic metals Cr, Fe and Co too low in energy beside many of their compounds, so one that has been made can seem unstable, most of all where that element is among its competing phases.", "In our tests r²SCAN made most magnetic metals' net moments too large, a few by over half. A weak moment can be several times too large, and even a large one may not be real."], "caution": "Some of these results are doubtful; see the notes after them.", "values": {"magnetic_order": "ferromagnetic", "kind_of_order_is_decided_in_this_method": true, "net_moment_μB_per_formula_unit": 3.0, "magnetisation_T": 0.77, "site_moments_μB": {"Co": 0.9, "Cr": 1.54, "Al": -0.09}, "spin_polarisation_at_fermi_level_percent": 97, "whole_band_gap_of_the_insulating_spin_eV": 1.47, "list_of_orders": [{"order": "parallel spins", "energy_meV_per_magnetic_atom": 0}, {"order": "spins opposed in 1/4 of the Co–Cr pairs at 2.45 Å and 1/3 of the Co–Co pairs at 2.83 Å (1.1 μB on Co and 2.0 μB on Cr)", "energy_meV_per_magnetic_atom": 35}, {"order": "spins opposed in 1/4 of the Co–Cr pairs at 2.45 Å and half of the Co–Co pairs at 2.83 Å (1.1 μB on Co and 2.1 μB on Cr)", "energy_meV_per_magnetic_atom": 49}, {"order": "Co opposed to Cr (spins opposed in all of the Co–Cr pairs at 2.45 Å and none of the Co–Co pairs at 2.83 Å) (1.1 μB on Co and 2.1 μB on Cr)", "energy_meV_per_magnetic_atom": 167}]}, "measured": ["Measured: saturation moment per atom 0.388 μB (ground state).", "Measured: saturation moment per atom 0.375 μB (L2_1, polycrystal, annealed 1200 K, 24 h).", "Measured: saturation moment per atom 0.388 μB (at 4.2 or 5 K).", "Measured: saturation moment per atom 0.388 μB."], "structure": {"cell": {"a": 5.665}, "sites": [["Co", "8c", 0.25, 0.25, 0.25], ["Cr", "4a", 0, 0, 0], ["Al", "4b", 0.5, 0.5, 0.5]], "relaxed_in": "r²SCAN", "starting_structure": "a calculated one from the Materials Project"}, "ground_state": {"method": "r²SCAN", "program": "dft", "energy_above_hull_meV_per_atom": 73}, "notes_on_the_results": {"notes": ["By their coarse meshes of k-points, the list's energies can be several meV off.", "This is the lowest state found from 14 collinear starts. The list's distances and energies, per Co or Cr atom, are from rougher runs with fewer k-points, on the structure relaxed from parallel spins. With the two compared states relaxed and with the full k-points, the best other state of short period lies 33 meV per Co or Cr atom higher. An order that turns over less often, as with two layers up and two down, lies closer to parallel spins, at +16.0 meV per Co or Cr atom with the full k-points, but isn't counted as the best other state. The list leaves out further states, from +64 up.", "It is a half-metal, with its gap in the minority spin."]}}